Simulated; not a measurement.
{"formula": "BaZnAsF", "space_group": "P4/nmm", "property": "point defect", "of": {"defect": "As on F's site"}, "method": {"name": "r²SCAN supercell at one k-point, searched from several starting structures in PBEsol, relaxed in VASP, given its energies by single points in our DFT code, corrected for its size, and set against HSE06's band edges", "program": "VASP 6.6.1 for the supercells' structures, with our DFT code for their energies, our DFT code for the band edges and the permittivity, and pydefect 0.10.1 for the correction", "known_error": "This sort of defect wasn't checked systematically, but donors' levels deeper than 0.1 eV were 0.4 eV from measured ones on average, and anion vacancies' 0.6 eV; formation energies were 0.5 eV off for Schottky and Frenkel pairs, nearly all in halides, and a like calculation of neutral oxygen vacancies was 0.8 eV off. All those tests but the oxygen vacancies' had VASP's energies for the supercells, and not our DFT code's. The cells weren't relaxed again in our DFT code, which would usually change the energies only slightly."}, "notes": ["Charges from +2 to −2 were calculated, in a supercell of 48 atoms whose images lie 9.5 Å apart. There, at one mean-value k-point, away from Γ, VASP relaxed 18 defect structures with PBEsol, and then, with r²SCAN, the best at each charge that the defect held. A relaxation stops, often at its first step in the second functional, once it is predicted to gain under 4 meV more in the first or 8 meV in the second, and that gain is counted. One that runs out of steps may have up to 50 meV left. The size correction (after Kumagai and Oba) uses a static permittivity of 13.5 to 17.8 by axis.", "F₂ is taken as no richer than at 1000 K and 1 bar, and all else is at 0 K."], "caution": "Some of these results are doubtful; see the notes after them.", "values": {"host_band_gap_eV": 1.01, "stable_charges": null, "transition_levels": [{"charges": "+2/+1", "above_valence_band_eV": null, "below_conduction_band_eV": null}, {"charges": "+1/0", "above_valence_band_eV": 0.18, "below_conduction_band_eV": 0.82}], "formation_energy_with_fermi_level_at_valence_band_top_eV": {"+2": null, "+1": 2.83, "0": null, "-1": 4.81}, "formation_energy_with_fermi_level_in_mid_gap_eV": 3.02, "growth_for_these_energies": {"favours_the_defect": "most", "chemical_potentials_from_elements_at_0_K_eV": {"As": -0.19, "F": -5.1}, "in_equilibrium_with": ["solid BaZn₂As₂ from the Materials Project", "solid BaAs₂ from the Materials Project"]}, "opposite_growth": {"chemical_potentials_from_elements_at_0_K_eV": {"As": -0.55, "F": -4.63}, "in_equilibrium_with": ["elemental Zn", "solid BaF₂ from the Materials Project"], "adds_to_formation_energy_eV": 0.84}, "unpaired_electrons": {"+2": null, "+1": 1, "0": null}}, "structure": {"origin_choice": 2, "cell": {"a": 4.234, "c": 9.566}, "sites": [["Ba", "2c", 0.25, 0.25, 0.3366], ["Zn", "2a", 0.75, 0.25, 0], ["As", "2c", 0.25, 0.25, 0.8455], ["F", "2b", 0.75, 0.25, 0.5]], "relaxed_in": "r²SCAN", "starting_structure": "a calculated one from the Materials Project"}, "ground_state": {"method": "r²SCAN", "program": "our DFT code", "energy_above_hull_meV_per_atom": 0, "magnetic_order": "none"}, "notes_on_the_results": {"notes": ["Aligned by the mean electrostatic potential, HSE06's valence-band top lies 0.23 eV below r²SCAN's, and its conduction-band bottom 0.19 eV above r²SCAN's, whose gap is 0.59 eV with the supercell's settings. Unless it is said below, a deep level stays put while those edges move, so its depth changes by that edge's shift.", "The formation energies and levels are from single points in our DFT code with r²SCAN, at the same k-point, on the structures that VASP relaxed: the perfect cell's and the defect's at charges of +2, +1, 0, −1 and −2. The elements' energies are our DFT code's too, as the chemical potentials are. The structures, the spins, the orbitals that decide which states count and the relaxation that follows a capture are VASP's. So are r²SCAN's own gap and band edges above.", "At a charge of +1 the hole has a wide orbital made of the band's own states, so that hole's energy is counted from the valence-band top, and moves with it from r²SCAN to HSE06.", "At a charge of 0, it has 1 As at 2.31 Å and 2 F at 2.91 to 2.95 Å, where F had 4 Ba at 2.63 Å and 4 F at 2.99 Å (of which 4 Ba are now 3.02 to 5.12 Å away and 2 F are now 4.64 Å away), and lies 2.4 Å off the site. At a charge of +1, with one unpaired electron and 50% of the atoms' spin on one As, it has 1 As at 2.30 Å and 2 F at 2.83 Å, where F had 4 Ba at 2.63 Å and 4 F at 2.99 Å (of which 4 Ba are now 3.06 to 5.20 Å away and 2 F are now 4.69 Å away), and lies 2.5 Å off the site. At a charge of +2, it has 2 As at 2.45 Å and 2 Ba at 2.89 Å, where F had 4 Ba at 2.63 Å and 4 F at 2.99 Å (of which 2 Ba are now 3.80 to 3.87 Å away and 4 F are now 3.43 to 3.49 Å away), and lies 1.7 Å off the site, and 2 Ba atoms have moved 0.8 Å away from the defect's site.", "With the Fermi level at the valence-band top, the formation energy is 6.24 eV at a charge of −2. By these runs that charge is never stable, and in a larger cell the defect may not keep it.", "The charge +1 came out stable by no more than this method's error, so it may not be stable at all. At a charge of 0 and +1 it has moved so far that it is really an interstitial beside a vacancy. Only the nearest neighbours are listed, so longer bonds may be left out.", "With two or more holes, this defect may have a lower structure than the search found, since the atoms around it can then bond or move in more ways than were tried. So the values that this is likeliest to change aren't given, and the others are for the structures that were found.", "The remaining notes are on the crystal's structure and ground state.", "At its size, the gap in r²SCAN is typically 20 to 40% too narrow, by our tests, and can be under half the real one."]}, "run_times": {"this_property": ["Our DFT code, r²SCAN single point, 7 runs: from 8 s (8 atoms, 64 k-points) to 61 s (48 atoms, 1 k-point, spin-polarised, charged cell) on 4 vCPUs, summing to 4.2 min.", "Our DFT code, HSE06 single point (8 atoms, 147 k-points): 38 s on 16 vCPUs (AMD EPYC).", "Our DFT code, r²SCAN single point with band energies (8 atoms, 147 k-points, bands at 4 k-points): 7 s on 4 vCPUs (AMD EPYC).", "Our DFT code, r²SCAN DFPT Γ-point phonons, permittivity and Born charges with their ground state (8 atoms, 256 k-points, further k-points of its own for the field's response): 78 s on 16 vCPUs (AMD EPYC).", "pydefect, finite-size charge corrections, 20 runs: 2 to 3 s each on 4 vCPUs, summing to 45 s.", "Its runs, timed or not, include those on the perfect crystal, and any on an element, but not those behind its hull of competing phases."]}}